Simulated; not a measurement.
{"formula": "Zr2Ti2In", "space_group": "I4/mmm", "property": "Bader charges", "method": {"name": "r²SCAN, with Bader's analysis of an all-electron density by linearised augmented plane waves (LAPW), on the structure that was relaxed by PAW", "program": "The DFT code, after a first analysis in the DFT code", "known_error": "LAPW is used since a first analysis by PAW showed a very flat density between the atoms. There a small change of the density can create, remove or multiply the electrons outside the atoms, and the DFT code warns that even a small error or strain can change an atom's charge by over 1 e. We give no figure for LAPW's own error, and these values are for one functional, one volume and one k-mesh, and for its default basis. A larger basis can still change or remove a faint maximum."}, "notes": ["A Bader charge is not an oxidation state: in a salt it's usually smaller, and in an alloy it also counts how the atoms share the space.", "Our own script averages the atoms' charges, and gives any maximum of the density on a bond between two like atoms of a non-metal or metalloid to those atoms.", "Electrons between the atoms, as in an electride, count as an atom's unless the density has a maximum there."], "values": {"mean_charges_e": {"Zr": 0.28, "Ti": 0.19, "In": -0.82}, "mean_basin_volumes_Å3": {"Zr": 20.9, "Ti": 17.1, "In": 25.8}, "electrons_outside_the_atoms_per_formula_unit": 0.13}, "structure": {"cell": {"a": 3.049, "c": 22.048}, "sites": [["Zr", "4e", 0, 0, 0.3913], ["Ti", "4e", 0, 0, 0.2067], ["In", "2a", 0, 0, 0]], "relaxed_in": "r²SCAN", "starting_structure": "a calculated one from the Alexandria database"}, "ground_state": {"method": "r²SCAN", "program": "dft", "energy_above_hull_meV_per_atom": 87, "magnetic_order": "none"}, "notes_on_the_results": {"notes": ["The density has maxima away from the nuclei, whose 0.13 electrons per formula unit belong to no atom.", "Those maxima are faint: on the way to a nearby nucleus the density falls by at most 0.18%. The charges of a formula unit's atoms add up to the electrons outside the atoms, and so depend on them too.", "A run by PAW on the same build, with a cutoff of 700 eV, has 0.13 electrons per formula unit outside the atoms, and the same charges within 0.01 e."]}, "run_times": {"this_property": ["r²SCAN single point with Bader charges (5 atoms, 1,024 k-points): 49 s on 4 vCPUs (Intel Xeon).", "r²SCAN all-electron LAPW single point with Bader charges (5 atoms, 1,024 k-points): 2.2 min on 4 vCPUs (Intel Xeon).", "r²SCAN single point with Bader charges (5 atoms, 1,024 k-points, 700 eV cutoff): 29 s on 4 vCPUs (Intel Xeon).", "Together these used 14 vCPU-minutes."]}}